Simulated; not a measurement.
{"formula": "Cu3TaTeS3", "space_group": "R3m", "property": "Pockels effect", "method": {"name": "r²SCAN perturbation theory for χ⁽²⁾, the Raman tensors, the Born charges and the vibrations at Γ, in a clamped cell at 0 K and at low optical frequency", "program": "The DFT code, with our own scripts for combining those by Veithen, Gonze and Ghosez's formula", "known_error": "In our tests on ten bulk crystals with gaps over 1.5 eV in r²SCAN, a main entry was typically 16% from the measured one and 0.6 to 1.3 times it, but three or four times off against films of AlN and GaN, and other entries were rougher."}, "notes": ["r is in Voigt's notation, with x along a and z along c. Symmetry gives the entries that aren't listed, and all change sign in the inverted crystal.", "Each largest value is over all polarisations of the light and directions of the field. The field's sense, which isn't given, is the one that makes r positive, and its parts' signs follow that.", "A field E changes the refractive index n by −n³rE/2.", "Copper's filled 3d levels lie too high in r²SCAN, which often makes the gap far too narrow, so the electrons' response may be several times too large.", "The values leave out spin–orbit coupling.", "The remaining notes are on the crystal's structure and ground state.", "r²SCAN puts Cu's and Ag's filled d levels too high, so such a compound's gap is typically 0.6 to 1.1 eV too narrow, and can close."], "structure": {"cell": {"a": 8.073, "c": 9.37}, "sites": [["Cu", "9b", 0.1631, 0.8369, 0], ["Ta", "3a", 0, 0, 0.1708], ["Te", "3a", 0, 0, 0.4526], ["S", "9b", 0.1788, 0.8212, 0.7524]], "relaxed_in": "r²SCAN", "starting_structure": "a calculated one, made by putting other elements into a structure from the Materials Project or the Crystallography Open Database and relaxing it with the learned potential PET-OMat"}, "values": {"largest_r_pm_per_V": 1.18, "largest_n3r_pm_per_V": 20.2, "largest_n3r_over_the_permittivity_along_the_field_pm_per_V": 2.94, "of_the_largest_r": {"light_polarised": "along c", "field": "along c", "electrons_part_pm_per_V": 1.19, "ions_part_pm_per_V": -0.02, "clamped_permittivity_along_the_field": 6.86, "vibrations_that_give_most": [{"frequency_cm-1": 417, "part_pm_per_V": 0.39, "kinetic_energy": "95% on S"}, {"frequency_cm-1": 229, "part_pm_per_V": -0.2, "kinetic_energy": "42% on Te, 31% on Ta and 19% on Cu"}, {"frequency_cm-1": 258, "part_pm_per_V": -0.11, "kinetic_energy": "70% on S and 17% on Cu"}]}, "r_pm_per_V": {"r33": -1.18, "r13": 1.08, "r51": 0.84, "r22": 0.06}, "electrons_parts_pm_per_V": {"r33": -1.19, "r13": 1.17, "r51": 1.14, "r22": 0.12}, "ions_parts_pm_per_V": {"r33": 0.02, "r13": -0.09, "r51": -0.3, "r22": -0.05}, "refractive_indices_for_light_polarised": {"across c": 2.542, "along c": 2.579}}, "ground_state": {"method": "r²SCAN", "program": "dft", "energy_above_hull_meV_per_atom": 0, "magnetic_order": "none"}, "notes_on_the_results": {"notes": ["The electrons' response keeps r²SCAN's own gap, which is about 1.8 eV on its k-mesh, though a mesh can miss the band edges. The cell is clamped, as above its acoustic resonances, so the part that a piezoelectric strain adds is left out.", "The product n³r is largest for about the same light and field as r.", "The ratio of n³r to the clamped permittivity along the field is largest for about the same light and field as r."]}, "run_times": {"this_property": ["r²SCAN DFPT Raman tensors and χ⁽²⁾ with their ground state (8 atoms, 4×4×4 k-mesh, 6×6×6 k-mesh for the density and further k-points of its own for the field's response): 59 s on 16 vCPUs (AMD EPYC).", "r²SCAN DFPT Γ-point phonons, permittivity and Born charges with their ground state (8 atoms, 108 k-points, further k-points of its own for the field's response): 36 s on 16 vCPUs (AMD EPYC).", "Together these used 25 vCPU-minutes."]}}